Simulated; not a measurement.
{"formula": "C13H14O7", "space_group": "C2/c", "property": "refractive index and optical absorption", "method": {"name": "r²SCAN+rVV10 by independent particles, moved to HSE06's gap, without excitons, local fields, phonons or spin–orbit coupling", "program": "dft", "known_error": "In our tests on three crystals of molecules or rare-gas atoms the refractive index was 6 to 9% too high, partly because their relaxed cells are denser than the measured ones."}, "notes": ["Local fields, which are strong in a molecule or a molecular ion, would lower the index most along its bonds, and can halve the birefringence, though they hardly changed a carbonate's.", "The onsets rest on HSE06's gap, which is too narrow in such crystals, and leave out excitons, which lower a real edge and so take back much of that error, or reverse it. In our two tests, that gap lay 0.3 and 0.4 eV above the measured edge of absorption.", "The remaining notes are on the crystal's structure and ground state.", "In a crystal of molecules, the gap in r²SCAN+rVV10 was typically 35 to 45% narrower than by G₀W₀ in our tests."], "structure": {"cell": {"a": 14.494, "b": 7.643, "c": 10.748, "beta": 98.6}, "sites": [["C", "4e", 0, 0.0751, 0.25], ["C", "8f", 0.035, 0.1911, 0.8869], ["C", "8f", 0.0527, 0.0163, 0.8563], ["C", "8f", 0.0859, 0.2755, 0.9872], ["C", "8f", 0.1216, 0.0747, 0.4399], ["C", "8f", 0.158, 0.1857, 0.0629], ["C", "8f", 0.175, 0.0105, 0.0397], ["H", "8f", 0.0234, 0.2594, 0.6658], ["H", "8f", 0.0687, 0.408, 0.0109], ["H", "8f", 0.0866, 0.286, 0.3563], ["H", "8f", 0.1659, 0.3562, 0.5843], ["H", "8f", 0.1939, 0.3929, 0.1636], ["H", "8f", 0.2105, 0.3414, 0.726], ["H", "8f", 0.2294, 0.0603, 0.5993], ["O", "4e", 0, 0.242, 0.25], ["O", "8f", 0.1371, 0.2471, 0.4248], ["O", "8f", 0.1671, 0.4102, 0.6666], ["O", "8f", 0.2098, 0.2641, 0.1609]], "relaxed_in": "r²SCAN+rVV10", "starting_structure": "a measured one from the Crystallography Open Database"}, "values": {"refractive_index_at_long_wavelengths": 1.85, "electronic_permittivity": 3.44, "refractive_index_at_589_nm": 1.96, "refractive_index_at_589_nm_by_polarisation": {"at 32° from a": 1.53, "along b": 2.0, "at 40° from c": 2.28}, "birefringence_at_long_wavelengths": 0.58, "birefringence_at_589_nm": 0.75, "abbe_number": 9.0, "onset_of_direct_absorption_at_1_per_μm_eV": 3.45, "onset_above_band_gap_eV": 0.05, "onset_of_direct_absorption_at_10_per_μm_eV": 3.48, "direct_absorption_at_589_nm_per_μm": 0, "efficiency_of_an_ideal_solar_cell_0.5_μm_thick_by_direct_absorption_percent": 1.5}, "ground_state": {"method": "r²SCAN+rVV10", "program": "dft", "energy_above_hull_meV_per_atom": 173, "magnetic_order": "none"}, "notes_on_the_results": {"notes": ["Every transition is moved up by 0.67 eV, which makes the least direct gap 3.40 eV, as in HSE06. That is also its band gap, to within 0.02 eV.", "The transition across r²SCAN+rVV10's least direct gap, at Γ, is forbidden or nearly so: its Kane energy 2|p|²/m is under 0.01 eV. The first transition at that point whose mean Kane energy is 1 eV or more lies 0.10 eV higher. But absorption is strong just above that gap, so the transition across the least direct gap doesn't describe the edge.", "Some polarisation reaches 1 per μm at 3.44 eV, and at 3.83 eV all of them do, a spread of 0.39 eV. The first polarisation lies at 44° from c and the last at 32° from a, 87° apart.", "Up to 10 eV, the mean ε₂, smoothed by 0.1 eV, has peaks of 7.0 at 3.6 eV, 2.4 at 4.2 eV, 3.6 at 6.0 eV and 1.7 at 7.2 eV.", "The remaining notes are on the crystal's structure and ground state.", "Its volume ends 8% smaller than in the measured structure from which it began. The calculation leaves out thermal and zero-point expansion."]}, "run_times": {"this_property": ["HSE06 single point with band energies (68 atoms, 18 k-points, bands at 6 k-points): 28 s on 32 vCPUs (Intel Xeon).", "r²SCAN+rVV10 single point with independent-particle optics (68 atoms, 30 k-points, 260 bands, k·p interpolation between the k-points): 41 s on 16 vCPUs (AMD EPYC).", "r²SCAN+rVV10 single point with independent-particle optics (68 atoms, 30 k-points, 1 k-point for the optics, 92 empty bands): 21 s on 16 vCPUs (AMD EPYC).", "Together these used 31 vCPU-minutes."]}}